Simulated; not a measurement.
{"formula": "C20H16N4O16Yb2", "space_group": "P-1", "property": "orbital make-up of the electronic states", "method": {"name": "r²SCAN+rVV10, with Löwdin's projections of the states", "program": "our DFT code", "known_error": "In our tests on 61 crystals, our DFT code and VASP agreed within 0.05 eV on a centre and 1 point on a share nine times in ten, but another choice of orbitals often changes a share by 10 to 60% of itself, and typically moves a centre by 0.1 eV, or by 0.3 for an early metal's d and 0.7 for a metal's p."}, "notes": ["Our DFT code projects the states on free atoms' orbitals, made orthogonal by Löwdin's method, and our own script averages over energy, so counts and shares are approximate.", "A shell's centre is the mean energy of the middle 80% of its filled states, over all its element's atoms, and its marks are the means around their 10% and 90% points. Its count includes its share of the bonds, so a formally empty shell has one too.", "Energies are from the valence-band top, and states are counted down to −12 eV. A shell may have gaps between its marks, so its centre is a mean and needn't be a level. Weight in a distant band can pull a mark far out, and the centre too.", "The shares of the highest filled and the lowest empty state are means over any states that are degenerate with them. Those within 0.3 eV can differ, since a flatter band nearby can outweigh that state.", "The rest of the states lies in shells that aren't named, such as most elements' outer s, or in no orbital, as between the atoms. Most metals' empty p shells aren't projected on, so their neighbours' counts and shares take in part of that weight.", "The d shell of Yb is wide enough to take in part of the neighbours' states, so its weight in the filled states can be too high.", "These states are calculated without spin–orbit coupling, which would split Yb 4f.", "The remaining notes are on the crystal's structure and ground state.", "r²SCAN binds trivalent Yb too weakly, by about 0.6 eV for each Yb atom beyond its usual error, and divalent YbCl₂ by 0.4, in our tests against measurement. It also puts Yb's filled 4f levels too high, which narrows the gap of a compound of divalent Yb or closes it.", "Beside the open 4f shell of trivalent Ce, Eu or Yb, the gap in r²SCAN+rVV10 usually opens at the 4f levels, and was 4 to 8 times too narrow in our tests on five oxides.", "r²SCAN+rVV10 can choose the wrong magnetic order, or give one to a crystal that really has none."], "caution": "Some of these results are doubtful; see the notes after them.", "values": {"filled_shells": {"N 2p": {"electrons_per_atom": 3.7, "centre_eV": -5.05, "lower_mark_eV": -10.4, "upper_mark_eV": -1.1}, "H 1s": {"electrons_per_atom": 0.5, "centre_eV": -6.9, "lower_mark_eV": -10.1, "upper_mark_eV": -3.8}, "Yb 5d": {"electrons_per_atom": 1.1, "centre_eV": -4.74, "lower_mark_eV": -8.1, "upper_mark_eV": -1.5}, "Yb 4f": {"electrons_per_atom": 13.0, "centre_eV": -1.81, "lower_mark_eV": -2.8, "upper_mark_eV": -0.8}, "C 2p": {"electrons_per_atom": 2.4, "centre_eV": -5.3, "lower_mark_eV": -10.1, "upper_mark_eV": -0.8}, "O 2p": {"electrons_per_atom": 4.8, "centre_eV": -3.83, "lower_mark_eV": -7.6, "upper_mark_eV": -1.1}}, "shares_within_0.3_eV_of_the_valence_band_top_percent": {"C 2p": 66, "O 2p": 17, "N 2p": 14, "Yb 4f": 1, "the rest": 1}, "shares_within_0.3_eV_of_the_conduction_band_bottom_percent": {"Yb 4f": 92, "O 2p": 6, "C 2p": 1, "the rest": 1}, "shares_of_the_highest_filled_state_percent": {"C 2p": 67, "N 2p": 16, "O 2p": 15, "Yb 4f": 1, "the rest": 1}, "shares_of_the_lowest_empty_state_percent": {"Yb 4f": 93, "O 2p": 5, "C 2p": 1, "the rest": 1}}, "structure": {"cell": {"a": 6.658, "b": 7.334, "c": 11.896, "alpha": 86.88, "beta": 77.1, "gamma": 81.13}, "sites": [["N", "2i", 0.0932, 0.2856, 0.11], ["N", "2i", 0.2478, 0.6349, 0.8765], ["H", "2i", 0.1059, 0.6008, 0.7368], ["H", "2i", 0.2272, 0.2703, 0.1391], ["H", "2i", 0.2651, 0.8063, 0.533], ["H", "2i", 0.3508, 0.1209, 0.8967], ["H", "2i", 0.3487, 0.4977, 0.2764], ["H", "2i", 0.4167, 0.6854, 0.0693], ["H", "2i", 0.4094, 0.7787, 0.4105], ["H", "2i", 0.4849, 0.649, 0.7923], ["Yb", "2i", 0.3231, 0.1663, 0.4222], ["C", "2i", 0.0572, 0.2403, 0.0062], ["C", "2i", 0.0862, 0.5468, 0.515], ["C", "2i", 0.0908, 0.1377, 0.8161], ["C", "2i", 0.0922, 0.6427, 0.824], ["C", "2i", 0.1257, 0.8084, 0.1745], ["C", "2i", 0.1592, 0.7064, 0.9837], ["C", "2i", 0.1843, 0.1608, 0.9068], ["C", "2i", 0.2302, 0.8483, 0.2673], ["C", "2i", 0.2271, 0.0739, 0.7034], ["C", "2i", 0.2514, 0.7289, 0.0751], ["O", "2i", 0.0286, 0.703, 0.5613], ["O", "2i", 0.1767, 0.1463, 0.6131], ["O", "2i", 0.1882, 0.0088, 0.3073], ["O", "2i", 0.2676, 0.4639, 0.4925], ["O", "2i", 0.3615, 0.7214, 0.2964], ["O", "2i", 0.3736, 0.3636, 0.2613], ["O", "2i", 0.387, 0.9577, 0.7052], ["O", "2i", 0.3943, 0.8445, 0.4859]], "relaxed_in": "r²SCAN+rVV10", "starting_structure": "a measured one from the Crystallography Open Database"}, "ground_state": {"method": "r²SCAN+rVV10", "program": "our DFT code", "energy_above_hull_meV_per_atom": 127, "magnetic_order": "antiferromagnetic", "kind_of_order_is_decided_in_this_method": false}, "notes_on_the_results": {"notes": ["What a shell has below the lowest energy that is counted, as in the 2s bands of N, O and F, is left out, so its count can be short. That limit may run through a band here, so the marks and centres of N 2p, H 1s and C 2p may depend on it.", "The remaining notes are on the crystal's structure and ground state.", "The magnetic order is undecided, since the lowest states are too close to rank with confidence.", "The gap depends on the order: in r²SCAN+rVV10 and on the same k-points, another state, with a net moment of 1.0 μB per formula unit, has a gap that is 0.06 eV narrower."]}, "run_times": {"this_property": ["Our DFT code, r²SCAN+rVV10 single point with density of states (58 atoms, 60 k-points, 360-point k-mesh for the density of states, spin-polarised): 14 min on 16 vCPUs (AMD EPYC)."]}}